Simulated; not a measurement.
{"material": "amorphous Zn₄₃In₃₃Ga₂₄ oxide", "nominal_atomic_percent": {"Ga": 10.5, "In": 14.44, "O": 56.24, "Zn": 18.82}, "how_its_cells_were_made": "The learned potential PET-MAD-S 1.6 cooled 6 melts of about 101 atoms (starting temperature 3100 to 3600 K) at 68 to 79 K/ps, with its pressure corrected to DFT's, to 45% of their starting temperature, and then to 300 K in a few ps. VASP, in r²SCAN+rVV10 without spin, then relaxed each glass's atoms and volume at 0 K. Springs kept the hot anions from pairing. So fast a quench leaves more disorder than a real glass has, and the composition may really crystallise or unmix.", "cell": "Number 5 of 6. One cell's values scatter about the glass's.", "atoms_in_the_cell": {"Ga": 11, "In": 15, "O": 58, "Zn": 19}, "structure": {"method": "A learned potential's quench, last relaxed in r²SCAN+rVV10 by our DFT code.", "cubic_cell_side_angstrom": 10.876, "positions_angstrom": {"Ga": [[7.75, 6.72, 9.17], [1.6, 4.82, 3.42], [3.38, 8.58, 10.87], [8.74, 3.07, 10.66], [3.19, 3.67, 9.27], [0.55, 5.32, 10.51], [5.84, 9.3, 3.93], [7.01, 6.05, 1.39], [3.68, 5.38, 0.68], [1.82, 7.67, 8.38], [2.81, 1.85, 7.31]], "In": [[5.26, 0.75, 6.33], [4.39, 0.52, 9.71], [7.31, 3.75, 7.44], [5.85, 3.26, 0.14], [7.81, 0.73, 8.74], [9.43, 8.42, 0.0], [10.86, 10.41, 3.53], [10.87, 2.68, 8.39], [4.65, 6.22, 8.45], [3.04, 9.98, 3.41], [1.13, 7.62, 2.11], [10.33, 2.56, 2.81], [0.01, 7.52, 5.26], [7.23, 6.42, 5.19], [2.19, 2.29, 1.23]], "O": [[6.46, 2.22, 3.42], [8.4, 5.19, 8.52], [7.96, 6.71, 2.9], [4.19, 2.29, 8.58], [6.72, 8.45, 5.26], [1.98, 3.61, 7.81], [10.68, 9.93, 10.02], [9.17, 7.89, 8.86], [2.18, 4.42, 10.6], [0.63, 6.43, 9.03], [2.4, 9.14, 1.41], [5.24, 6.05, 1.51], [7.8, 10.03, 10.35], [4.7, 4.63, 9.87], [4.43, 8.35, 3.3], [3.12, 1.23, 2.81], [3.48, 6.86, 10.3], [2.48, 1.26, 10.36], [2.94, 5.13, 4.7], [8.82, 1.83, 1.27], [0.82, 3.3, 4.46], [7.55, 4.33, 0.77], [5.73, 5.28, 4.2], [2.98, 6.68, 7.36], [0.47, 0.9, 1.88], [8.9, 10.56, 7.18], [4.88, 10.74, 4.5], [7.11, 9.96, 2.66], [3.47, 0.07, 7.2], [5.53, 1.23, 0.59], [10.34, 3.89, 10.11], [9.57, 2.88, 6.85], [7.25, 2.73, 9.46], [1.37, 8.68, 3.93], [8.93, 7.18, 6.23], [5.5, 4.85, 7.09], [0.2, 5.62, 6.26], [2.61, 6.01, 2.15], [9.36, 1.05, 4.06], [6.26, 7.47, 8.43], [2.5, 9.13, 9.29], [9.58, 9.11, 4.57], [4.07, 3.47, 1.36], [9.12, 4.12, 3.35], [9.57, 1.53, 9.6], [10.09, 9.04, 1.88], [0.28, 6.21, 3.56], [7.67, 7.18, 0.1], [1.6, 0.21, 4.79], [4.94, 9.56, 10.71], [10.61, 6.51, 0.83], [5.92, 10.78, 8.34], [0.93, 3.82, 1.91], [1.14, 1.0, 7.8], [0.77, 8.67, 7.07], [7.97, 4.52, 5.6], [3.78, 2.42, 5.75], [7.06, 1.75, 6.67]], "Zn": [[8.33, 9.06, 6.13], [4.86, 1.93, 2.56], [9.65, 5.69, 2.41], [9.97, 4.2, 5.37], [2.29, 2.02, 4.49], [4.32, 6.38, 3.3], [1.44, 10.77, 9.51], [10.08, 0.49, 0.38], [9.94, 6.19, 7.76], [8.53, 8.57, 3.0], [1.78, 10.26, 6.53], [10.15, 9.46, 8.17], [7.22, 3.87, 3.88], [2.05, 5.18, 6.46], [7.79, 1.02, 2.84], [6.48, 10.4, 0.86], [8.9, 1.3, 5.92], [6.31, 9.12, 9.32], [4.57, 4.28, 5.48]]}}, "density": {"method": "The volume that VASP's r²SCAN+rVV10 gave after the learned potential's quench.", "known_error": "It was 4% from the measured density (root mean square) in 45 oxide glasses and dense films.", "g_per_cm3": 6.01}, "thermal_conductivity": {"method": "Calculated by the harmonic theory of Allen and Feldman, in r²SCAN+rVV10 without spin, by our plane-wave PAW DFT code. That relaxed the cell's atoms again at its volume, to 0.003 eV/Å, and found its force constants by perturbation theory, at 500 eV and Γ. They were interpolated to 4×4×4 wavevectors, with the long-ranged forces of the Born charges. A mode's diffusivity sums its couplings to the others by the heat flux, and we gave that sum's delta function a Gaussian's standard deviation of 0.98 meV, which is four spacings of the lower half of the modes. The modes have Bose–Einstein statistics, and the structure is frozen at every temperature. Anharmonicity, the long free paths of sound waves, any electrons' heat and a film's interfaces are left out.", "known_error": "It usually reads low, and it failed its check on films. For about 55 bulk oxide glasses at room temperature, it gave a median 0.8 of the measured value, and 0.65 to 1.1 for eight in ten. About a quarter of those were measured as diffusivities, which we multiplied by our own heat capacities. For 19 oxide and nitride films the median was 0.8 too, but that range was 0.5 to 1.6, and it predicted the changes between one laboratory's films no better than assuming none. In–Zn and In–Ga–Zn oxides read 0.45 to 0.75, and no oxide of Hf or Zr could be checked. Other temperatures are nearly unchecked, and the cold values can be much lower still, as Si₃N₄'s was at 100 K.", "at_300_k_w_per_m_k": 0.788, "along_x_y_and_z_at_300_k_w_per_m_k": [0.783, 0.831, 0.749], "by_temperature_w_per_m_k": {"100 K": 0.457, "150 K": 0.592, "200 K": 0.684, "250 K": 0.746, "300 K": 0.788, "400 K": 0.838, "500 K": 0.865, "600 K": 0.881}}, "dielectric_response": {"method": "Perturbation theory in r²SCAN+rVV10 by our DFT code, on a shifted 2×2×2 mesh, with the ions' part from the harmonic modes at Γ. One soft mode can dominate that part in a cell.", "known_error": "These weren't themselves checked against measurements. In 356 oxide cells both constants were a median 2% above those of a method in VASP, whose static constant erred by about 25% against measured oxides. That one was 1.6 to 1.8 times too high for five of nine films with much La or Zr, and only 0.4 to 0.6 of the four highest measured constants, those of Nb₂O₅, SrTa₂O₆, LaLuO₃ and a bismuth borate.", "electronic_dielectric_constant": 4.21, "static_dielectric_constant": 14.8, "mean_born_charges_e": {"Ga": 2.9, "In": 3.2, "O": -2.07, "Zn": 2.12}}, "run_times": ["r²SCAN+rVV10 relaxation, perturbation theory with a field and Allen–Feldman sums in our DFT code (103 atoms): 651 s on 16 vCPUs (AMD EPYC)."]}